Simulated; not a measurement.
{"formula": "KAg3VSe4", "space_group": "P-43m", "property": "magnetic ground state among collinear orders", "method": {"name": "r²SCAN+rVV10", "program": "dft", "known_error": "On metals of V to Ni other than oxides and halides in our tests, it told rightly whether a magnet has a net moment or is an antiferromagnet in 82 of 96, made strong magnets' net moments 14% too large on average, and gave moments to 13 of 22 that have no magnetic order. Its competing phases and elements may have used any of our builds. Put on one zero, their energies agreed within 0.13 meV per atom in nine of ten, but about one magnetic run in fifty ended in another state."}, "notes": ["The moments are spins alone, and a site's is that within a sphere whose radius is about 0.4 of its atom's shortest bond.", "Plain r²SCAN's moments in the antiferromagnetic metals that we tested were about right where the measured ones are large, but 1 to 2 μB too high where those are about 2 μB or less. Plain r²SCAN also gives moments, small or large, to many metals that have no magnetic order."], "caution": "Some of these results are doubtful; see the notes after them.", "structure": {"cell": {"a": 6.332}, "sites": [["K", "1a", 0, 0, 0], ["Ag", "3c", 0, 0.5, 0.5], ["V", "1b", 0.5, 0.5, 0.5], ["Se", "4e", 0.2828, 0.2828, 0.2828]], "relaxed_in": "r²SCAN+rVV10", "starting_structure": "a calculated one from the Open Quantum Materials Database"}, "values": {"magnetic_order": "antiferromagnetic", "kind_of_order_is_decided_in_this_method": false, "net_moment_μB_per_formula_unit": 0.0, "site_moments_μB": {"V": [1.07, -1.07]}, "list_of_orders": [{"order": "parallel spins", "energy_meV_per_magnetic_atom": 0}, {"order": "the ground state's order (spins opposed in 1/3 of the V–V pairs at 6.33 Å)", "energy_meV_per_magnetic_atom": 7.0}, {"order": "spins opposed in half of the V–V pairs at 6.33 Å", "energy_meV_per_magnetic_atom": 7.8}, {"order": "spins opposed in 2/3 of the V–V pairs at 6.33 Å", "energy_meV_per_magnetic_atom": 23}, {"order": "spins opposed in all of the V–V pairs at 6.33 Å", "energy_meV_per_magnetic_atom": 86}]}, "ground_state": {"method": "r²SCAN+rVV10", "program": "dft", "energy_above_hull_meV_per_atom": 90}, "notes_on_the_results": {"notes": ["By their coarse meshes of k-points, the list's energies can be several meV off.", "The magnetic order is undecided, since the lowest states are too close to rank with confidence. One of them has a net moment of 1.0 μB per formula unit, and the values are for another. Spins are opposed in 1/3 of the V–V pairs at 6.33 Å and in 2/3 at 8.96 Å. The spins form alternating (100) layers, 6.3 Å apart. With its spins parallel, the net moment is 1.00 μB per formula unit, which counts the spin outside the spheres too.", "This is the lowest state found from ten collinear starts. The list's distances and energies, per V, are from rougher runs with fewer k-points, on the structure relaxed from parallel spins. With the two compared states relaxed and with the full k-points, this state lies 1.6 meV per V below parallel spins. The list leaves out the state without moments, which lies at +480.", "The V ions lie on a symmetry axis and, by a rough count from the net moment, may have their d level partly filled. Uniform strains that split it led to no clearly lower state, but no run started from a Jahn–Teller distortion that alternates from ion to ion. So r²SCAN+rVV10 could have missed a gap that needs such a distortion, or an order of the orbitals or charges.", "In its magnetic order, a distortion strains the crystal by up to 2.1%, which is averaged out in the structure that is given.", "The ground state's bands, in r²SCAN+rVV10, touch or overlap only slightly, and that functional can close a real gap."]}}